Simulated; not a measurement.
{"formula": "Pd3Sn2Sb", "space_group": "Cmcm", "property": "optical response and colour of a metal", "method": {"name": "r²SCAN", "program": "dft", "known_error": "In our tests on 21 metals, its reflectance near 633 nm missed the measured one by 4 percentage points in the median, but by 19 to 28 in copper, TiN and AuAl₂, and in an earlier test by 38 in VN."}, "notes": ["The spectrum is that of independent particles, without local fields or spin–orbit coupling. The free electrons' damping isn't calculated, but taken as 0.1 eV. The transitions between bands are smeared by 0.1 eV, and their lifetimes, which would smooth peaks and dips, are left out.", "A reflectance is a flat surface's at normal incidence, and the colour is that of its mirror reflection in daylight. They and ε are means over polarisations. The film is free-standing and has that mean ε, and the sunlight is AM1.5G. The sphere is far smaller than the wavelength, and a value for a range is a mean over photon energy.", "The lowest plasmon is taken as the first energy at which ε₁ rises through zero with an ε₂ under 2, or under 5 if that zero is sharp. The strongest peak of energy loss can lie far higher. Over 8 eV ε₁ often grazes zero, so the plasmon can be many eV wide, and another zero could have counted. Its energy hasn't been tested against measurement."], "structure": {"cell": {"a": 12.234, "b": 7.015, "c": 5.659}, "sites": [["Pd", "4a", 0, 0, 0], ["Pd", "8e", 0.3357, 0, 0], ["Sn", "8g", 0.1693, 0.1632, 0.25], ["Sb", "4c", 0, 0.6717, 0.25]], "relaxed_in": "r²SCAN", "starting_structure": "a calculated one from the Alexandria database"}, "values": {"unscreened_plasma_energy_of_free_electrons_eV": 5.56, "least_unscreened_plasma_energy_over_polarisations_eV": 5.48, "polarisation_of_plasmon_and_onset": "none, as they are those of the mean ε", "lowest_plasmon_eV": 14.53, "interband_onset_eV": null, "reflectance_percent": {"450 nm": 57, "550 nm": 66, "633 nm": 66, "650 nm": 66}, "permittivity_at_633_nm": {"ε1": -12, "ε2": 15}, "interband_ε2": {"0.5 eV": 105, "0.75 eV": 48, "1 eV": 31, "1.25 eV": 21, "1.5 eV": 19, "2 eV": 14, "3 eV": 8.4, "5 eV": 6.5}, "plasmonic_quality_−ε1/ε2_at_633_nm": 0.76, "colour_CIELAB": {"L*": 85, "a*": -2, "b*": 8, "C*": 8}, "sunlight_absorbed_by_an_opaque_piece_percent": 30, "daylight_through_a_10_nm_film_percent": 30, "width_of_hyperbolic_range_eV": 0.0, "absorption_of_a_small_sphere_in_water_um2_per_um3": {"400 to 700 nm": 20, "700 to 1350 nm": 5.1}, "mean_interband_ε2_from_800_to_2500_nm": 38}, "ground_state": {"method": "r²SCAN", "program": "dft", "energy_above_hull_meV_per_atom": 4, "magnetic_order": "none"}, "notes_on_the_results": {"notes": ["The free electrons' plasma energy is 5.56 eV (5.6 along a, 5.5 along b and 5.6 along c). With the transitions between bands, the lowest plasmon lies at 14.53 eV, where the mean ε₁ rises through zero and ε₂, with the free electrons' part, is 1.2.", "The mean ε₂ of the transitions between bands is already over 1 at 0.3 eV, the lowest energy that is looked at, so no onset is given. A clear window, in which it stays under 1 just above the plasmon, is looked for only where the plasmon lies under 5 eV.", "At 633 nm, by axis, ε is −18 + 16i along a, −20 + 16i along b and 2.8 + 15i along c. Depending on the polarisation, it reflects 76% along a, 77% along b and 46% along c, a contrast of 32 points by the unrounded values.", "The absorption of a small sphere of it in water has no strong, clear peak between 0.5 and 5 eV, but rises to 77 μm² per μm³ by 5 eV. The sphere's plasmon needs ε₁ near −3.5 and a small ε₂.", "From 3.18 eV to 4.00 eV, ε₁ is negative for one polarisation and positive for another, and that is the widest of several such stretches. But to count as hyperbolic it has to be larger in size than ε₂ in both, and no such range is 0.05 eV wide. Within that stretch it comes nearest at 3.52 eV, where ε is −3.0 + 7.6i along a, −3.0 + 7.7i along b and 2.4 + 9.4i along c."]}, "run_times": {"this_property": ["r²SCAN single point with independent-particle optics (12 atoms, 252 k-points, 126-point k-mesh for the optics, 199 bands, k·p interpolation between the k-points): 4.7 min on 4 vCPUs (AMD EPYC)."]}}